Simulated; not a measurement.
{"material": "amorphous Al₀.₉Ga₀.₁O₁.₅ on InGaP₂", "family": "amorphous insulators on silicon, germanium and other cubic channels", "design": {"channel": "InGaP2", "host": "Al", "guest": "Ga", "share": 0.1, "nitrogen": 0}, "what": "one cell of amorphous Al₀.₉Ga₀.₁O₁.₅", "formula": "Al45Ga5O75", "method": "Quenched from the melt with the learned potential PET-MAD, which also gave the vibrations, and relaxed with its cell in r²SCAN (our DFT code). The gap with vibrations is from one snapshot, so its difference from the gap at rest is noisy. A gap is at Γ. It passes over one filled level for every 20 anions, and up to as many empty ones that are spread over fewer than ten atoms. Our DFT code is version 0.2.0, and VASP is version 6.6.1, in our patched build r10. PET-MAD gives forces in two ways, as the gradient of its energy and by a quicker direct prediction, which needn't agree with it. This cell was quenched with the gradient, and the glasses in the method's own check against measurements with the direct forces. The optical permittivity is from r²SCAN in VASP.", "check_against_measurements": {"summary": "This method failed its check, against internal photoemission from one group on 12 channels and photoemission from seven groups on silicon. Between channels, a change in the insulator's conduction edge over the channel's valence edge was 0.68 eV off (root mean square), where 0.5 was allowed and predicting no change gives 0.70. A change of insulator was 0.69 eV off for electrons, against 0.64, and 0.87 for holes, against 0.92. Without silica, both were about twice as far off as predicting no change. Against internal photoemission, the conduction edges of insulators other than silica lay 0.5 eV too low on silicon, on average, and 0.5 eV too high on germanium. Barriers for holes were 0.7 eV too high on average, and Al₂O₃'s and HfO₂'s on silicon 0.9 to 2.3 eV too high. Nine of the alloy channels weren't compared, SiGe among them. The channel's gap, which the barrier for electrons subtracts, is unchecked, as are the density, the permittivity and the bonds.", "properties": {}}, "caveats": ["By our own rule, a cell is partly crystallised if its cations' strongest Bragg peak is over half a perfect crystal's. Glassy ones have 0.15 to 0.4 of it, and some lie between.", "The hybrid's gaps of these glasses can miss those of real films by about 2 eV either way. Silica's is 9.9 eV against a measured 8.9 (Afanas'ev and Stesmans, 2000)."], "quench_ps": 13.8, "partly_crystallised": false, "density_g_cm3": 3.157, "optical_permittivity_zz": 2.745, "gap_ev": {"r2scan": 3.841, "hse06": 4.972, "dielectric_dependent_pbe0": 6.88, "dielectric_dependent_pbe0_with_vibrations": 6.578}, "cations": {"Al": {"anions_around": 4.489, "median_bond_angstrom": 1.812}, "Ga": {"anions_around": 4.0, "median_bond_angstrom": 1.87}}, "largest_force_left_ev_angstrom": 0.044, "structure_from_learned_potential": {"lattice_angstrom": [[11.34, 0.0, 0.0], [0.0, 11.34, 0.0], [0.0, 0.0, 11.34]], "sites_fractional": [["Al", 0.4807, 0.6092, 0.718], ["O", 0.1483, 0.8516, 0.3945], ["O", 0.849, 0.6058, 0.61], ["O", 0.3452, 0.7216, 0.4712], ["Al", 0.3519, 0.0566, 0.5488], ["O", 0.7464, 0.72, 0.9426], ["O", 0.3262, 0.3912, 0.0197], ["Al", 0.6627, 0.6411, 0.0825], ["O", 0.1186, 0.2304, 0.857], ["Ga", 0.9282, 0.3422, 0.3909], ["Al", 0.0838, 0.7743, 0.2644], ["O", 0.5018, 0.343, 0.7706], ["O", 0.6721, 0.4656, 0.4936], ["Al", 0.1954, 0.3007, 0.9801], ["O", 0.1795, 0.8363, 0.7251], ["Al", 0.298, 0.0218, 0.9819], ["O", 0.2995, 0.175, 0.0093], ["O", 0.5044, 0.3811, 0.1802], ["O", 0.5405, 0.2276, 0.0504], ["O", 0.4936, 0.3006, 0.492], ["O", 0.9249, 0.2353, 0.2643], ["Al", 0.4881, 0.3176, 0.3328], ["O", 0.9721, 0.4909, 0.0438], ["Ga", 0.0889, 0.2273, 0.2444], ["O", 0.6714, 0.3593, 0.9121], ["Al", 0.7663, 0.9534, 0.7325], ["O", 0.8317, 0.2775, 0.4977], ["O", 0.8158, 0.0628, 0.6208], ["Al", 0.6279, 0.3652, 0.0646], ["O", 0.1764, 0.6434, 0.9786], ["Al", 0.0596, 0.0898, 0.6166], ["Al", 0.8473, 0.0205, 0.0197], ["O", 0.6023, 0.132, 0.8448], ["Al", 0.4913, 0.8922, 0.1407], ["Al", 0.6873, 0.8054, 0.4238], ["O", 0.0903, 0.3278, 0.3979], ["Al", 0.1795, 0.6952, 0.4593], ["Al", 0.2937, 0.708, 0.2058], ["O", 0.8039, 0.6247, 0.1513], ["O", 0.6279, 0.5455, 0.7497], ["Al", 0.5257, 0.8288, 0.6255], ["Al", 0.8464, 0.2206, 0.6496], ["Al", 0.3983, 0.2726, 0.0979], ["O", 0.1988, 0.0679, 0.549], ["O", 0.7949, 0.8998, 0.104], ["Al", 0.8943, 0.7207, 0.4886], ["O", 0.7399, 0.1125, 0.1065], ["Al", 0.6132, 0.1055, 0.9987], ["O", 0.4152, 0.7945, 0.2544], ["Al", 0.3333, 0.0701, 0.2546], ["O", 0.3587, 0.9863, 0.1237], ["O", 0.4245, 0.152, 0.6458], ["O", 0.727, 0.8272, 0.2802], ["O", 0.0581, 0.4516, 0.6482], ["Ga", 0.4955, 0.0518, 0.7561], ["O", 0.9441, 0.7431, 0.338], ["Al", 0.6791, 0.8563, 0.9845], ["O", 0.3853, 0.2166, 0.2534], ["Al", 0.4194, 0.3309, 0.6366], ["O", 0.5786, 0.685, 0.5977], ["O", 0.1781, 0.9266, 0.9515], ["O", 0.4246, 0.5022, 0.6138], ["Al", 0.6441, 0.27, 0.7918], ["O", 0.4342, 0.7565, 0.743], ["Al", 0.855, 0.7661, 0.2034], ["O", 0.3714, 0.9837, 0.8428], ["Al", 0.1106, 0.7946, 0.0258], ["Al", 0.8684, 0.4777, 0.1497], ["O", 0.1726, 0.0905, 0.288], ["O", 0.4238, 0.4831, 0.3546], ["O", 0.3574, 0.9997, 0.3968], ["O", 0.5608, 0.9625, 0.0044], ["O", 0.2526, 0.3267, 0.638], ["O", 0.3915, 0.9235, 0.615], ["O", 0.016, 0.2332, 0.6479], ["O", 0.3651, 0.5993, 0.1217], ["O", 0.746, 0.6656, 0.4391], ["O", 0.9988, 0.038, 0.4774], ["O", 0.8129, 0.8649, 0.497], ["O", 0.5587, 0.9904, 0.2383], ["O", 0.2003, 0.8142, 0.1529], ["Ga", 0.1589, 0.4035, 0.5235], ["Al", 0.9834, 0.1531, 0.8559], ["O", 0.1818, 0.6547, 0.3031], ["Al", 0.1253, 0.3395, 0.7422], ["Al", 0.7089, 0.9744, 0.2291], ["Al", 0.6945, 0.579, 0.6058], ["O", 0.7638, 0.9713, 0.8955], ["O", 0.1585, 0.4367, 0.874], ["O", 0.7605, 0.357, 0.1447], ["Al", 0.3244, 0.8634, 0.747], ["Al", 0.5602, 0.4676, 0.8674], ["O", 0.5901, 0.5177, 0.0223], ["O", 0.5796, 0.7711, 0.0804], ["O", 0.8398, 0.8201, 0.7301], ["O", 0.6901, 0.2666, 0.6468], ["O", 0.027, 0.0297, 0.7566], ["O", 0.9752, 0.0879, 0.9933], ["O", 0.0434, 0.6877, 0.5479], ["O", 0.8683, 0.4737, 0.3139], ["O", 0.6086, 0.5887, 0.2409], ["Al", 0.0865, 0.904, 0.8234], ["Al", 0.7685, 0.2155, 0.2379], ["O", 0.971, 0.6087, 0.8174], ["O", 0.2238, 0.5442, 0.495], ["Al", 0.9915, 0.5893, 0.6634], ["O", 0.8493, 0.2133, 0.8062], ["Al", 0.8449, 0.0152, 0.4717], ["O", 0.5529, 0.863, 0.4673], ["Al", 0.8745, 0.7349, 0.8518], ["Al", 0.4142, 0.8476, 0.3995], ["Al", 0.1393, 0.0025, 0.415], ["Al", 0.4712, 0.5279, 0.211], ["O", 0.9965, 0.8142, 0.9116], ["O", 0.7814, 0.065, 0.3352], ["O", 0.6498, 0.2727, 0.3377], ["O", 0.4214, 0.5533, 0.861], ["O", 0.609, 0.9375, 0.7041], ["Al", 0.3772, 0.562, 0.4805], ["O", 0.9944, 0.784, 0.1349], ["Al", 0.3115, 0.543, 0.9743], ["O", 0.1299, 0.3031, 0.1184], ["Al", 0.6635, 0.3086, 0.4972], ["Al", 0.0592, 0.5437, 0.9337], ["Ga", 0.7167, 0.5354, 0.3499]]}, "structure_after_r2scan": {"lattice_angstrom": [[11.307, 0.053, 0.104], [0.053, 11.49, -0.142], [0.104, -0.142, 11.188]], "sites_fractional": [["Al", 0.478, 0.6114, 0.7207], ["O", 0.1486, 0.8517, 0.3961], ["O", 0.8477, 0.6067, 0.6132], ["O", 0.3438, 0.7208, 0.4711], ["Al", 0.3507, 0.055, 0.5512], ["O", 0.7502, 0.7212, 0.9404], ["O", 0.3279, 0.3886, 0.019], ["Al", 0.6624, 0.6422, 0.0854], ["O", 0.121, 0.2305, 0.8556], ["Ga", 0.9275, 0.3435, 0.3914], ["Al", 0.0835, 0.7745, 0.265], ["O", 0.4906, 0.3468, 0.7725], ["O", 0.6736, 0.4667, 0.4936], ["Al", 0.1977, 0.3, 0.9793], ["O", 0.1777, 0.8368, 0.7206], ["Al", 0.2976, 0.0221, 0.9833], ["O", 0.3012, 0.1744, 0.0096], ["O", 0.5068, 0.3796, 0.1785], ["O", 0.5451, 0.2239, 0.0479], ["O", 0.4955, 0.3049, 0.4938], ["O", 0.9245, 0.2333, 0.2646], ["Al", 0.4906, 0.3198, 0.3332], ["O", 0.9728, 0.4883, 0.0399], ["Ga", 0.0901, 0.2255, 0.2438], ["O", 0.6655, 0.3602, 0.9065], ["Al", 0.7675, 0.9529, 0.7299], ["O", 0.8328, 0.2819, 0.5019], ["O", 0.8163, 0.065, 0.6239], ["Al", 0.6293, 0.3629, 0.062], ["O", 0.1755, 0.6414, 0.9777], ["Al", 0.0565, 0.0896, 0.6167], ["Al", 0.85, 0.0186, 0.0203], ["O", 0.6004, 0.1305, 0.8401], ["Al", 0.4903, 0.8929, 0.1409], ["Al", 0.6878, 0.8049, 0.424], ["O", 0.0906, 0.3296, 0.3936], ["Al", 0.1784, 0.6958, 0.4598], ["Al", 0.2942, 0.7083, 0.2052], ["O", 0.8041, 0.623, 0.1516], ["O", 0.6247, 0.546, 0.7503], ["Al", 0.5235, 0.8255, 0.6261], ["Al", 0.8455, 0.2228, 0.6552], ["Al", 0.4011, 0.271, 0.0963], ["O", 0.1977, 0.0667, 0.5512], ["O", 0.7955, 0.9004, 0.1027], ["Al", 0.8932, 0.7234, 0.4934], ["O", 0.7405, 0.1114, 0.1073], ["Al", 0.6183, 0.1004, 0.9938], ["O", 0.4133, 0.7964, 0.2531], ["Al", 0.3381, 0.0725, 0.2568], ["O", 0.3584, 0.9864, 0.1239], ["O", 0.4272, 0.1494, 0.6444], ["O", 0.7273, 0.8273, 0.2795], ["O", 0.0565, 0.4499, 0.6462], ["Ga", 0.495, 0.0483, 0.7522], ["O", 0.9437, 0.743, 0.3401], ["Al", 0.6814, 0.8556, 0.9852], ["O", 0.3879, 0.218, 0.2545], ["Al", 0.4155, 0.3372, 0.6349], ["O", 0.5762, 0.6828, 0.599], ["O", 0.1803, 0.9249, 0.9509], ["O", 0.4192, 0.5057, 0.6162], ["Al", 0.6259, 0.2695, 0.7898], ["O", 0.4303, 0.7579, 0.7455], ["Al", 0.8561, 0.7634, 0.2046], ["O", 0.3711, 0.9848, 0.8421], ["Al", 0.1125, 0.794, 0.0239], ["Al", 0.8687, 0.4754, 0.1478], ["O", 0.1757, 0.0917, 0.2885], ["O", 0.4256, 0.4814, 0.3552], ["O", 0.3567, 0.9988, 0.3972], ["O", 0.5622, 0.961, 0.0042], ["O", 0.2525, 0.3266, 0.6317], ["O", 0.3904, 0.9222, 0.6145], ["O", 0.0165, 0.2332, 0.6467], ["O", 0.3647, 0.5955, 0.1231], ["O", 0.7469, 0.6671, 0.4413], ["O", 0.9988, 0.0366, 0.4755], ["O", 0.8098, 0.8672, 0.4999], ["O", 0.5572, 0.9895, 0.2414], ["O", 0.2015, 0.8123, 0.1513], ["Ga", 0.161, 0.4055, 0.5192], ["Al", 0.9858, 0.1545, 0.8612], ["O", 0.1804, 0.6557, 0.3016], ["Al", 0.1227, 0.336, 0.7385], ["Al", 0.7083, 0.9737, 0.2315], ["Al", 0.6939, 0.58, 0.607], ["O", 0.7629, 0.9748, 0.8953], ["O", 0.1614, 0.4349, 0.8717], ["O", 0.7629, 0.3557, 0.1403], ["Al", 0.3211, 0.8648, 0.7479], ["Al", 0.5577, 0.4716, 0.8694], ["O", 0.5909, 0.5184, 0.0264], ["O", 0.5808, 0.7719, 0.0808], ["O", 0.8471, 0.8231, 0.7283], ["O", 0.6878, 0.2671, 0.6491], ["O", 0.0282, 0.0312, 0.7582], ["O", 0.978, 0.086, 0.9969], ["O", 0.0416, 0.6871, 0.5489], ["O", 0.8689, 0.4724, 0.3126], ["O", 0.6067, 0.5915, 0.2451], ["Al", 0.0853, 0.9063, 0.823], ["Al", 0.7701, 0.2162, 0.2344], ["O", 0.9738, 0.6105, 0.8172], ["O", 0.2223, 0.5455, 0.493], ["Al", 0.9912, 0.5872, 0.6612], ["O", 0.8549, 0.2164, 0.8124], ["Al", 0.8448, 0.0144, 0.4722], ["O", 0.5505, 0.8572, 0.4672], ["Al", 0.8786, 0.7372, 0.8491], ["Al", 0.4111, 0.8468, 0.4016], ["Al", 0.1422, 0.0021, 0.4137], ["Al", 0.4729, 0.5259, 0.2091], ["O", 0.9972, 0.8172, 0.9119], ["O", 0.7824, 0.0626, 0.337], ["O", 0.6524, 0.2735, 0.3367], ["O", 0.4207, 0.5575, 0.8651], ["O", 0.6105, 0.9325, 0.7023], ["Al", 0.376, 0.5637, 0.4814], ["O", 0.9948, 0.7836, 0.1349], ["Al", 0.3088, 0.5393, 0.9762], ["O", 0.1268, 0.3029, 0.1179], ["Al", 0.6653, 0.3114, 0.4986], ["Al", 0.0603, 0.5428, 0.9307], ["Ga", 0.7172, 0.5374, 0.3501]]}, "run_times": ["r²SCAN and HSE06 on the channel's crystal in our DFT code (8 atoms): 85 s on 16 vCPUs (Intel Xeon).", "melt and quench of the insulator on the channel with PET-MAD, 10 runs (255 atoms): 590 to 1,757 s each on 16 vCPUs (AMD EPYC, Intel Xeon).", "r²SCAN relaxation of the stack in our DFT code, 10 runs (255 atoms): 200 to 694 s each on 16 vCPUs (AMD EPYC, Intel Xeon).", "melt, quench and vibrations of the glass with PET-MAD, on its energy's gradient, 6 runs (125 atoms): 6,760 to 6,919 s each on 4 vCPUs (AMD EPYC).", "r²SCAN relaxation of the glass in our DFT code, 6 runs (125 atoms): 109 to 301 s each on 16 vCPUs (AMD EPYC).", "levels of the glass in our DFT code, once with HSE06 and twice with dielectric-dependent PBE0, 6 runs (125 atoms): 171 to 451 s each on 16 vCPUs (AMD EPYC, Intel Xeon)."]}